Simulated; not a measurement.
{"formula": "Li3Mg5SnAs3", "space_group": "R3m", "property": "spin–orbit splittings at the band edges", "method": {"name": "r²SCAN with spin–orbit coupling", "program": "dft", "known_error": "In our tests on 11 semiconductors with no atom heavier than tellurium, r²SCAN's split-off energies were typically 5% under the measured ones (in Carrier and Wei, arXiv:cond-mat/0403409), while its gaps are usually too narrow, and its spin splittings have had only one test against measurement (Sakano et al., arXiv:1205.3005)."}, "notes": ["The bands, and so the gap, were made self-consistent with spin–orbit coupling, with no atom moved.", "Coordinates of k are in the reciprocal axes of the conventional cell.", "The remaining notes are on the crystal's structure and ground state.", "With spin–orbit coupling a gap in r²SCAN is usually too narrow, so it needn't be nearer the real one than the gap without."], "caution": "Some of these results are doubtful; see the notes after them.", "values": {"r²SCAN_gap_without_the_coupling_eV": 0.19, "r²SCAN_gap_with_the_coupling_eV": 0.06, "valence_top_at": "Γ", "conduction_bottom_at": "zone-boundary point k = (0, 0.5, 1)", "valence_spin_splitting_meV": 0, "valence_spin_splitting_coefficient_α_eV_Å": "under 0.05", "conduction_spin_splitting_meV": 0, "conduction_spin_splitting_coefficient_α_eV_Å": "under 0.05"}, "structure": {"cell": {"a": 4.499, "c": 43.648}, "sites": [["Li", "3a", 0, 0, 0], ["Li", "3a", 0, 0, 0.2526], ["Li", "3a", 0, 0, 0.5055], ["Mg", "3a", 0, 0, 0.1313], ["Mg", "3a", 0, 0, 0.3736], ["Mg", "3a", 0, 0, 0.6255], ["Mg", "3a", 0, 0, 0.7507], ["Mg", "3a", 0, 0, 0.8784], ["Sn", "3a", 0, 0, 0.4397], ["As", "3a", 0, 0, 0.1928], ["As", "3a", 0, 0, 0.687], ["As", "3a", 0, 0, 0.9399]], "relaxed_in": "r²SCAN", "starting_structure": "a calculated one, made by putting other elements into a structure from the Materials Project or the Crystallography Open Database and relaxing it with the learned potential PET-OMat"}, "ground_state": {"method": "r²SCAN", "program": "dft", "energy_above_hull_meV_per_atom": 34, "magnetic_order": "none"}, "notes_on_the_results": {"notes": ["In so narrow a gap the coupling may have inverted the bands, which this calculation doesn't check.", "Without the coupling, neither edge is a threefold level that lies clear of the other bands, so no split-off energy is given.", "Spins at the valence edge: the band's two branches lie within 1 meV of each other. Near Γ they have no splitting that is linear in k, or one with a coefficient under 0.05 eV Å.", "Spins at the conduction edge: the band's two branches lie within 1 meV of each other. Near the zone-boundary point k = (0, 0.5, 1) they have no splitting that is linear in k, or one with a coefficient under 0.05 eV Å. The fit gives about 0.008, which is too small to be resolved here.", "The remaining notes are on the crystal's structure and ground state.", "In r²SCAN, a gap as narrow as this crystal's is often half the real one, or less."]}, "run_times": {"this_property": ["r²SCAN+SOC single point with band energies (12 atoms, 100 k-points, with a search for the band edges over many further k-points): 48 s on 16 vCPUs (Intel Xeon)."]}}